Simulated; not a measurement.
{"material": "β-Al₁.₂₅In₀.₂₅Ga₀.₅O₃/β-Al₀.₇₅Ga₁.₂₅O₃ on β-Al₁.₂₅In₀.₂₅Ga₀.₅O₃(−201)", "family": "junctions of β-Ga₂O₃'s alloys", "design": {"substrate": "beta-Al1.25In0.25Ga0.5O3", "face": "-201", "first": "beta-Al1.25In0.25Ga0.5O3", "second": "beta-Al0.75Ga1.25O3"}, "junction": "β-Al₁.₂₅In₀.₂₅Ga₀.₅O₃/β-Al₀.₇₅Ga₁.₂₅O₃ on β-Al₁.₂₅In₀.₂₅Ga₀.₅O₃(−201)", "structure": "β-gallia", "substrate": "β-Al₁.₂₅In₀.₂₅Ga₀.₅O₃", "face": "(−201)", "method": {"program": "dft", "version": "0.2.0 for most permittivities and relaxations of superlattices", "settings": "PAW at 520 eV. Each layer is relaxed in r²SCAN as a strained bulk crystal. Its band edges are those of a dielectric-dependent hybrid, which is PBE0 with its share of exact exchange set once to the inverse of the layer's electronic permittivity in r²SCAN. r²SCAN adds the shifts from a finer k-mesh and from spin–orbit coupling. The potentials at the atoms of an r²SCAN superlattice line up the two layers, whose middles are held while the interfaces relax, and the barriers are the mean of its two interfaces'."}, "check_against_measurements": {"summary": "The barrier for electrons was compared with 10 measured junctions of β-(Al,Ga)₂O₃ on β-Ga₂O₃ (Bhuiyan et al., 2020, 2021 and 2023; Wakabayashi et al., 2018), each a valence offset from photoemission plus measured gaps, with up to 52% Al, which was rounded to eighths. Its mean error was 0.07 eV in a value and 0.12 eV in a change between two junctions, but nine of the ten come from one laboratory and are uncertain by 0.15 to 0.2 eV, and four are on (100), which isn't offered here since its calculated value depends by up to 0.2 eV on where the alloy's cell is cut. The barrier for holes, on which the type of alignment rests, failed its check, and the face's effect, alloys with In or more Al, other substrates and the gaps are unchecked.", "properties": {"barrier for electrons": {"bar": "met", "least_change_taken_as_resolved": "0.2 eV"}}, "failed": {"barrier for holes": "an error in a change of 0.133 eV, against a bar of 0.06 and 0.125 for predicting no change"}}, "warnings": "An alloy is one small ordered cell, the interfaces are undoped, and the atoms don't vibrate. Whether a layer could be grown, or would relax its strain, separate or take another structure, is untested.", "definitions": "The barrier for electrons is the second layer's conduction edge less the first's, and that for holes is the first's valence edge less the second's. Of the four methods, the last is the result, and the only one that the check against measurements speaks of. The substrate only sets the lattice in the plane. Strain is positive under tension, against a lattice that in an alloy is interpolated linearly between calculated ones.", "barriers_from_the_first_layer_into_the_second_eV": {"r²SCAN": {"electrons": -0.186, "holes": 0.142}, "HSE06": {"electrons": -0.138, "holes": 0.128}, "dielectric-dependent hybrid": {"electrons": -0.177, "holes": 0.033}, "that hybrid with spin–orbit coupling": {"electrons": -0.177, "holes": 0.033}}, "calculated_alignment": "between straddling and staggered, as one barrier is under 0.1 eV", "layers": [{"material": "β-Al₁.₂₅In₀.₂₅Ga₀.₅O₃", "is_an_ordered_model_of_an_alloy": true, "strains_along_the_cell_vectors_in_the_plane_percent": [0.0, 0.0], "principal_strains_in_the_plane_percent": [-0.0, 0.0], "strain_along_the_growth_percent": 0.03, "mean_bonds_A": {"In–O": 2.126, "Al–O": 1.95, "Al–O in tetrahedra": 1.782, "Ga–O in tetrahedra": 1.837}, "electronic_permittivity_r2scan": 3.31, "share_of_exact_exchange": 0.302, "orbitals_of_the_edges_r2scan": {"valence": {"O 2p": 0.978, "Al 3p": 0.013}, "conduction": {"O 2s": 0.278, "O 2p": 0.115, "In 5s": 0.178, "In 5p": 0.007, "Al 3s": 0.152, "Al 3p": 0.015, "Ga 4s": 0.251}}, "gap_eV": {"r²SCAN": 3.642, "HSE06": 4.74, "dielectric-dependent hybrid": 6.012, "that hybrid with spin–orbit coupling": 6.013}, "structure_before_relaxing_A": {"symbols": ["O", "O", "O", "O", "O", "O", "O", "O", "O", "O", "O", "O", "In", "Al", "Al", "Al", "Al", "Ga", "Al", "Ga"], "cell": [[14.651088, 0.0, 0.0], [0.0, 3.005, 0.0], [3.392068, 0.0, 4.634212]], "positions": [[3.270717, 0.0, 1.005624], [10.596261, 1.5025, 1.005624], [12.979914, 0.0, 1.019527], [5.65437, 1.5025, 1.019527], [8.165838, 0.0, 1.228066], [15.491382, 1.5025, 1.228066], [9.877318, 0.0, 3.406146], [2.551774, 1.5025, 3.406146], [5.063242, 0.0, 3.614686], [12.388787, 1.5025, 3.614686], [14.772439, 0.0, 3.628588], [7.446895, 1.5025, 3.628588], [5.001722, 0.0, 0.027805], [12.327267, 1.5025, 0.027805], [13.041434, 0.0, 4.606407], [5.715889, 1.5025, 4.606407], [14.638437, 0.0, 1.784172], [7.312892, 1.5025, 1.784172], [3.40472, 0.0, 2.850041], [10.730264, 1.5025, 2.850041]]}, "structure_after_relaxing_A": {"symbols": ["O", "O", "O", "O", "O", "O", "O", "O", "O", "O", "O", "O", "In", "Al", "Al", "Al", "Al", "Ga", "Al", "Ga"], "cell": [[14.651088, 0.0, 0.0], [0.0, 3.005, 0.0], [3.422596, 0.0, 4.6356]], "positions": [[3.061523, 0.0, 1.093968], [10.711436, 1.5025, 0.920294], [13.019776, -0.0, 0.953497], [5.73129, 1.5025, 1.201959], [8.34418, -0.0, 1.187879], [15.372522, 1.5025, 1.263344], [10.072049, -0.0, 3.341979], [2.535779, 1.5025, 3.405126], [4.868585, 0.0, 3.73713], [12.549376, 1.5025, 3.644503], [14.825012, 0.0, 3.584198], [7.254256, 1.5025, 3.604043], [4.96872, 0.0, 0.012117], [12.364194, 1.5025, -0.038933], [13.20154, -0.0, 4.596352], [5.55043, 1.5025, 4.661536], [14.599445, -0.0, 1.779949], [7.444298, 1.5025, 1.753346], [3.312748, -0.0, 2.885083], [10.949687, 1.5025, 2.768632]]}}, {"material": "β-Al₀.₇₅Ga₁.₂₅O₃", "is_an_ordered_model_of_an_alloy": true, "strains_along_the_cell_vectors_in_the_plane_percent": [0.83, 0.47], "principal_strains_in_the_plane_percent": [0.47, 0.83], "strain_along_the_growth_percent": -0.57, "mean_bonds_A": {"Al–O": 1.942, "Ga–O": 1.994, "Ga–O in tetrahedra": 1.846}, "electronic_permittivity_r2scan": 3.46, "share_of_exact_exchange": 0.289, "orbitals_of_the_edges_r2scan": {"valence": {"O 2p": 0.984, "Ga 3d": 0.011}, "conduction": {"O 2s": 0.307, "O 2p": 0.052, "Al 3s": 0.133, "Ga 4s": 0.497, "Ga 4p": 0.009}}, "gap_eV": {"r²SCAN": 3.598, "HSE06": 4.73, "dielectric-dependent hybrid": 5.868, "that hybrid with spin–orbit coupling": 5.869}, "structure_before_relaxing_A": {"symbols": ["O", "O", "O", "O", "O", "O", "O", "O", "O", "O", "O", "O", "Al", "Al", "Al", "Ga", "Ga", "Ga", "Ga", "Ga"], "cell": [[14.651088, 0.0, 0.0], [0.0, 3.005, 0.0], [3.372178, 0.0, 4.615012]], "positions": [[3.266401, 0.0, 1.001457], [10.591945, 1.5025, 1.001457], [12.975538, 0.0, 1.015303], [5.649994, 1.5025, 1.015303], [8.160567, 0.0, 1.222978], [15.486111, 1.5025, 1.222978], [9.8627, 0.0, 3.392033], [2.537156, 1.5025, 3.392033], [5.047729, 0.0, 3.599709], [12.373273, 1.5025, 3.599709], [14.756866, 0.0, 3.613554], [7.431322, 1.5025, 3.613554], [5.001603, 0.0, 0.02769], [12.327147, 1.5025, 0.02769], [13.021664, 0.0, 4.587321], [5.69612, 1.5025, 4.587321], [14.630779, 0.0, 1.776779], [7.305235, 1.5025, 1.776779], [3.392488, 0.0, 2.838232], [10.718032, 1.5025, 2.838232]]}, "structure_after_relaxing_A": {"symbols": ["O", "O", "O", "O", "O", "O", "O", "O", "O", "O", "O", "O", "Al", "Al", "Al", "Ga", "Ga", "Ga", "Ga", "Ga"], "cell": [[14.651088, 0.0, 0.0], [0.0, 3.005, 0.0], [3.418384, 0.0, 4.60661]], "positions": [[3.34064, -0.0, 0.992937], [10.616875, 1.5025, 0.980353], [12.943368, -0.0, 0.968355], [5.685987, 1.5025, 0.954328], [8.237081, -0.0, 1.174875], [15.485148, 1.5025, 1.215973], [9.87765, 0.0, 3.421553], [2.494566, 1.5025, 3.431705], [5.072061, -0.0, 3.581244], [12.432878, 1.5025, 3.637412], [14.758455, 0.0, 3.642355], [7.513689, 1.5025, 3.611999], [5.023138, -0.0, 0.009549], [12.284583, 1.5025, 0.016963], [13.086493, 0.0, 4.600775], [5.755224, 1.5025, 4.591375], [14.588787, 0.0, 1.77864], [7.341892, 1.5025, 1.747114], [3.386591, 0.0, 2.858223], [10.769623, 1.5025, 2.850375]]}}], "superlattice": {"thicknesses_A": {"β-Al₀.₇₅Ga₁.₂₅O₃": 13.8, "β-Al₁.₂₅In₀.₂₅Ga₀.₅O₃": 13.9}, "atoms_held": [1, 4, 7, 10, 13, 16, 19, 22, 25, 28, 31, 34, 37, 40, 43, 46, 49, 52, 55, 58, 61, 64, 67, 70, 73, 76, 79, 82, 85, 88, 91, 94, 97, 100, 103, 106, 109, 112, 115, 118], "structure_before_relaxing_A": {"symbols": ["O", "O", "O", "O", "O", "O", "O", "O", "O", "O", "O", "O", "O", "O", "O", "O", "O", "O", "O", "O", "O", "O", "O", "O", "O", "O", "O", "O", "O", "O", "O", "O", "O", "O", "O", "O", "Al", "Al", "Al", "Al", "Al", "Al", "Al", "Al", "Al", "Ga", "Ga", "Ga", "Ga", "Ga", "Ga", "Ga", "Ga", "Ga", "Ga", "Ga", "Ga", "Ga", "Ga", "Ga", "O", "O", "O", "O", "O", "O", "O", "O", "O", "O", "O", "O", "O", "O", "O", "O", "O", "O", "O", "O", "O", "O", "O", "O", "O", "O", "O", "O", "O", "O", "O", "O", "O", "O", "O", "O", "In", "In", "In", "Al", "Al", "Al", "Al", "Al", "Al", "Al", "Al", "Al", "Al", "Al", "Al", "Ga", "Ga", "Ga", "Al", "Al", "Al", "Ga", "Ga", "Ga"], "cell": [[14.651088, 0.0, 0.0], [0.0, 3.005, 0.0], [5.871852, 0.0, 27.72663]], "positions": [[3.34064, 0.0, 0.992937], [6.759024, 0.0, 5.599547], [10.177408, 0.0, 10.206157], [10.616875, 1.5025, 0.980353], [14.035259, 1.5025, 5.586963], [2.802555, 1.5025, 10.193573], [12.943368, 0.0, 0.968355], [1.710664, 0.0, 5.574965], [5.129048, 0.0, 10.181575], [5.685987, 1.5025, 0.954328], [9.104371, 1.5025, 5.560938], [12.522755, 1.5025, 10.167548], [8.237081, 0.0, 1.174875], [11.655465, 0.0, 5.781485], [15.073849, 0.0, 10.388095], [0.83406, 1.5025, 1.215973], [4.252444, 1.5025, 5.822583], [7.670828, 1.5025, 10.429193], [9.87765, 0.0, 3.421553], [13.296034, 0.0, 8.028163], [16.714418, 0.0, 12.634773], [2.494566, 1.5025, 3.431705], [5.91295, 1.5025, 8.038315], [9.331334, 1.5025, 12.644925], [5.072061, 0.0, 3.581244], [8.490445, 0.0, 8.187854], [11.908829, 0.0, 12.794464], [12.432878, 1.5025, 3.637412], [15.851262, 1.5025, 8.244022], [4.618558, 1.5025, 12.850632], [14.758455, 0.0, 3.642355], [3.525751, 0.0, 8.248965], [6.944135, 0.0, 12.855575], [7.513689, 1.5025, 3.611999], [10.932073, 1.5025, 8.218609], [14.350457, 1.5025, 12.825219], [5.023138, 0.0, 0.009549], [8.441522, 0.0, 4.616159], [11.859906, 0.0, 9.222769], [12.284583, 1.5025, 0.016963], [1.051879, 1.5025, 4.623573], [4.470263, 1.5025, 9.230183], [13.086493, 0.0, 4.600775], [16.504877, 0.0, 9.207385], [5.272173, 0.0, 13.813995], [5.755224, 1.5025, 4.591375], [9.173608, 1.5025, 9.197985], [12.591992, 1.5025, 13.804595], [14.588787, 0.0, 1.77864], [3.356083, 0.0, 6.38525], [6.774467, 0.0, 10.99186], [7.341892, 1.5025, 1.747114], [10.760276, 1.5025, 6.353724], [14.17866, 1.5025, 10.960334], [3.386591, 0.0, 2.858223], [6.804975, 0.0, 7.464833], [10.223359, 0.0, 12.071443], [10.769623, 1.5025, 2.850375], [14.188007, 1.5025, 7.456985], [2.955303, 1.5025, 12.063595], [13.316675, 0.0, 14.913798], [16.739271, 0.0, 19.549398], [5.510779, 0.0, 24.184998], [6.3155, 1.5025, 14.740124], [9.738096, 1.5025, 19.375724], [13.160692, 1.5025, 24.011324], [8.62384, 0.0, 14.773327], [12.046436, 0.0, 19.408927], [15.469032, 0.0, 24.044527], [15.986442, 1.5025, 15.021789], [4.75795, 1.5025, 19.657389], [8.180546, 1.5025, 24.292989], [3.948244, 0.0, 15.007709], [7.37084, 0.0, 19.643309], [10.793436, 0.0, 24.278909], [10.976586, 1.5025, 15.083174], [14.399182, 1.5025, 19.718774], [17.821778, 1.5025, 24.354374], [5.676113, 0.0, 17.161809], [9.098709, 0.0, 21.797409], [12.521305, 0.0, 26.433009], [12.790931, 1.5025, 17.224956], [16.213527, 1.5025, 21.860556], [19.636123, 1.5025, 26.496156], [15.123737, 0.0, 17.55696], [18.546333, 0.0, 22.19256], [7.317841, 0.0, 26.82816], [8.15344, 1.5025, 17.464333], [11.576036, 1.5025, 22.099933], [14.998632, 1.5025, 26.735533], [10.429076, 0.0, 17.404028], [13.851672, 0.0, 22.039628], [17.274268, 0.0, 26.675228], [17.509408, 1.5025, 17.423873], [6.280916, 1.5025, 22.059473], [9.703512, 1.5025, 26.695073], [15.223872, 0.0, 13.831947], [3.99538, 0.0, 18.467547], [7.417976, 0.0, 23.103147], [7.968258, 1.5025, 13.780897], [11.390854, 1.5025, 18.416497], [14.81345, 1.5025, 23.052097], [8.805604, 0.0, 18.416182], [12.2282, 0.0, 23.051782], [15.650796, 0.0, 27.687382], [15.805582, 1.5025, 18.481366], [19.228178, 1.5025, 23.116966], [2.127834, 1.5025, 0.025936], [10.203509, 0.0, 15.599779], [13.626105, 0.0, 20.235379], [17.048701, 0.0, 24.870979], [17.69945, 1.5025, 15.573176], [6.470958, 1.5025, 20.208776], [9.893554, 1.5025, 24.844376], [13.5679, 0.0, 16.704913], [16.990496, 0.0, 21.340513], [5.762004, 0.0, 25.976113], [6.553751, 1.5025, 16.588462], [9.976347, 1.5025, 21.224062], [13.398943, 1.5025, 25.859662]]}, "structure_after_relaxing_A": {"symbols": ["O", "O", "O", "O", "O", "O", "O", "O", "O", "O", "O", "O", "O", "O", "O", "O", "O", "O", "O", "O", "O", "O", "O", "O", "O", "O", "O", "O", "O", "O", "O", "O", "O", "O", "O", "O", "Al", "Al", "Al", "Al", "Al", "Al", "Al", "Al", "Al", "Ga", "Ga", "Ga", "Ga", "Ga", "Ga", "Ga", "Ga", "Ga", "Ga", "Ga", "Ga", "Ga", "Ga", "Ga", "O", "O", "O", "O", "O", "O", "O", "O", "O", "O", "O", "O", "O", "O", "O", "O", "O", "O", "O", "O", "O", "O", "O", "O", "O", "O", "O", "O", "O", "O", "O", "O", "O", "O", "O", "O", "In", "In", "In", "Al", "Al", "Al", "Al", "Al", "Al", "Al", "Al", "Al", "Al", "Al", "Al", "Ga", "Ga", "Ga", "Al", "Al", "Al", "Ga", "Ga", "Ga"], "cell": [[14.651088, 0.0, 0.0], [0.0, 3.005, 0.0], [5.871852, 0.0, 27.72663]], "positions": [[3.263513, -0.0, 0.941754], [6.759024, 0.0, 5.599547], [10.168202, 0.0, 10.194489], [10.627384, 1.5025, 0.942215], [14.035259, 1.5025, 5.586963], [2.813056, 1.5025, 10.148542], [12.963274, -0.0, 0.922876], [1.710664, 0.0, 5.574965], [5.113486, -0.0, 10.199656], [5.661053, 1.5025, 0.953525], [9.104371, 1.5025, 5.560938], [12.487999, 1.5025, 10.147107], [8.232365, -0.0, 1.150584], [11.655465, 0.0, 5.781485], [15.079391, 0.0, 10.407195], [0.879789, 1.5025, 1.198897], [4.252444, 1.5025, 5.822583], [7.65718, 1.5025, 10.411163], [9.874168, -0.0, 3.404156], [13.296034, 0.0, 8.028163], [16.941646, 0.0, 12.550579], [2.495147, 1.5025, 3.431489], [5.91295, 1.5025, 8.038315], [9.320631, 1.5025, 12.614082], [5.049095, 0.0, 3.564621], [8.490445, 0.0, 8.187854], [11.814557, 0.0, 12.879806], [12.420734, 1.5025, 3.630738], [15.851262, 1.5025, 8.244022], [4.745799, 1.5025, 12.857041], [14.753533, -0.0, 3.625616], [3.525751, 0.0, 8.248965], [7.013831, 0.0, 12.852621], [7.506304, 1.5025, 3.601734], [10.932073, 1.5025, 8.218609], [14.140416, 1.5025, 12.757125], [4.973207, -0.0, 0.019591], [8.441522, 0.0, 4.616159], [11.839015, 0.0, 9.197255], [12.300569, 1.5025, -0.039242], [1.051879, 1.5025, 4.623573], [4.469222, 1.5025, 9.199826], [13.083042, -0.0, 4.581515], [16.504877, 0.0, 9.207385], [5.371197, 0.0, 13.825081], [5.740974, 1.5025, 4.568322], [9.173608, 1.5025, 9.197985], [12.44283, 1.5025, 13.909719], [14.617191, -0.0, 1.742765], [3.356083, 0.0, 6.38525], [6.776777, 0.0, 10.99855], [7.334876, 1.5025, 1.728853], [10.760276, 1.5025, 6.353724], [14.138781, 1.5025, 10.904651], [3.360734, -0.0, 2.811502], [6.804975, 0.0, 7.464833], [10.199696, 0.0, 12.053254], [10.765682, 1.5025, 2.819451], [14.188007, 1.5025, 7.456985], [3.148177, 1.5025, 11.975115], [13.384386, 0.0, 14.963176], [16.739271, 0.0, 19.549398], [5.521855, -0.0, 24.196452], [6.299068, 1.5025, 14.783509], [9.738096, 1.5025, 19.375724], [13.148124, 1.5025, 24.058205], [8.600129, 0.0, 14.82066], [12.046436, 0.0, 19.408927], [15.481791, -0.0, 24.030046], [15.982838, 1.5025, 15.021447], [4.75795, 1.5025, 19.657389], [8.226565, 1.5025, 24.311053], [3.941478, 0.0, 15.03638], [7.37084, 0.0, 19.643309], [10.795711, -0.0, 24.254092], [10.929046, 1.5025, 15.115857], [14.399182, 1.5025, 19.718774], [17.831035, 1.5025, 24.369806], [5.68286, 0.0, 17.18802], [9.098709, 0.0, 21.797409], [12.298448, -0.0, 26.521104], [12.795948, 1.5025, 17.232505], [16.213527, 1.5025, 21.860556], [19.642792, 1.5025, 26.525275], [15.142922, -0.0, 17.576774], [18.546333, 0.0, 22.19256], [7.401559, -0.0, 26.76003], [8.168979, 1.5025, 17.469222], [11.576036, 1.5025, 22.099933], [14.872655, 1.5025, 26.734167], [10.434901, -0.0, 17.425065], [13.851672, 0.0, 22.039628], [17.203638, -0.0, 26.681928], [17.508368, 1.5025, 17.433827], [6.280916, 1.5025, 22.059473], [9.901083, 1.5025, 26.751908], [15.257017, 0.0, 13.805187], [3.99538, 0.0, 18.467547], [7.436231, -0.0, 23.129103], [7.950809, 1.5025, 13.837666], [11.390854, 1.5025, 18.416497], [14.814114, 1.5025, 23.07877], [8.809787, 0.0, 18.437894], [12.2282, 0.0, 23.051782], [15.546791, -0.0, 27.685081], [15.819298, 1.5025, 18.503671], [19.228178, 1.5025, 23.116966], [2.269883, 1.5025, -0.071447], [10.169918, 0.0, 15.643009], [13.626105, 0.0, 20.235379], [17.042752, -0.0, 24.869073], [17.68625, 1.5025, 15.587686], [6.470958, 1.5025, 20.208776], [9.944281, 1.5025, 24.886503], [13.59249, 0.0, 16.749189], [16.990496, 0.0, 21.340513], [5.782198, -0.0, 25.991801], [6.557075, 1.5025, 16.623209], [9.976347, 1.5025, 21.224062], [13.213909, 1.5025, 25.943834]]}}, "run_times": ["r²SCAN relaxation of a strained layer in the DFT code, 2 runs (20 atoms): 29 to 51 s each on 16 vCPUs (AMD EPYC, Intel Xeon).", "r²SCAN bands and permittivity of a strained layer in the DFT code, 2 runs (20 atoms): 42 to 63 s each on 16 vCPUs (AMD EPYC, Intel Xeon).", "r²SCAN, HSE06, dielectric-dependent hybrid and spin–orbit levels of a strained layer in the DFT code, 2 runs (20 atoms): 45 to 114 s each on 16 vCPUs (AMD EPYC).", "r²SCAN relaxation of the superlattice (120 atoms): 69 s on 16 vCPUs (AMD EPYC)."]}